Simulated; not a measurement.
{"property": "capture of carriers at a defect's level", "host": "β-Ga₂O₃", "formula": "Ga2O3", "space_group": "C2/m", "defect": "Be on a site of Ga next to Be on a site of Ga", "symbol": "Be_Ga–Be_Ga", "level": "(+2/+1)", "lies_on": "site 1 of Ga's 2 kinds (4 O at a mean 1.84 Å in the crystal) and site 1 of Ga's 2 kinds (4 O at a mean 1.84 Å in the crystal)", "series": ["Capture at the levels of Be_Ga–Be_Ga in β-Ga₂O₃", "Capture at the (+2/+1) level of Be_Ga in β-Ga₂O₃, alone and with a neighbouring defect"], "method": "Every value is calculated by DFT, and not measured, in our plane-wave PAW DFT code. Each is under its method's name: the screened hybrid HSE06; DD-r²SCAN, which is r²SCAN with a share of 1/ε∞ = 0.265 of unscreened exact exchange; the middle-range hybrid HISS; or plain r²SCAN, whose gap is too narrow. The cell has 170 sites, on r²SCAN's lattice, with one mean-value k-point and smooth cutoffs centred on 510 eV (HSE06 and HISS) and 540 eV (DD-r²SCAN and r²SCAN). Each charge's start came from a search of many sites, shapes and spins in r²SCAN and HSE06, on an earlier build. HSE06 relaxed those starts. To find two states that a downhill path joins, one charge's structure is then given the other charge and relaxed. Each method relaxed both states at those spins, and followed each along the line through the minima, with closed shells kept unpolarised. Lower electronic states were searched for at both minima's structures, and not at the other points. The points take a looser SCF tolerance than the default, which moved a test's energy by under 0.2 meV. Where the carrier leaves its orbital on the defect, the difference of the two curves is extended as a straight line. Levels have Kumagai and Oba's correction (Phys. Rev. B 89, 195205), and count from that method's own band edges. The ions beyond the cell are added, as a second vibration that a point charge displaces, to the relaxation energies, Huang–Rhys factors, light, barriers and cross-sections. Cross-sections follow Alkauskas, Yan and Van de Walle (Phys. Rev. B 90, 075202), on each method's anharmonic curves. All take HSE06's electron–phonon coupling with the bands within 26 meV of the edge, uncorrected for the cell's charge, and a point charge's Sommerfeld factor at HSE06's harmonic mean mass. That analysis is by our own code. There is no spin–orbit coupling, dispersion term, vibrational entropy or narrowing of the gap by vibrations.", "lab_check": {"result": "This kind missed most of the marks that were set before it was compared with measurements. Only its levels passed. The figures are HSE06's, mostly for Si, Ge and GaN, and no gate oxide or silicon nitride was checked.", "levels": "Passed in HSE06 and DD-r²SCAN, and missed in the other two. 55 of 57 were found, and missed by 0.13 eV on average (10% of the gap), and by up to 0.67. DD-r²SCAN's missed by 0.13, HISS's by 0.18 and r²SCAN's by 0.28. Differences within a host missed by 0.14 eV, which is 90% of their mean size, though those over 0.2 eV had the right sign in 93% of pairs. The only three in oxides (Ga₂O₃ and ZnO) were all about 0.4 eV too shallow (34 to 71% of their depth). HSE06's gaps of GaN and AlN are 8% too narrow, and the other hybrids' 5 to 16% too wide. Oxides' gaps may be further off.", "relaxation_energies": "Missed. 20 were too large by 0.17 eV on average (53% of the measured mean), as an offset and not a factor, and the other hybrids' were larger still. In GaN about 0.07 eV of that comes from how the measured ones are defined. Changes within a host were good to 28%, and those over 0.1 eV had the right sign in 96% of pairs. Ten phonon energies were 37% too low, largely as they leave out the ions beyond the cell.", "light": "Missed. All 16 energies were too low, by 0.45 eV on average (17%; DD-r²SCAN's missed by 12% and HISS's by 11%) and by up to 1.3 in ZnO, though changes over 0.2 eV within a host all had the right sign. Ten widths in GaN were within 11% on average, but their order was unreliable.", "cross_sections": "Missed badly. 30 of 44 got a value. The 16 that release under three times their relaxation energy were off by a median factor of 10, and by up to 10⁵. The other 14 were off by a median factor of about 6,000, and by up to 10¹⁰ or more, nearly all too low, as were all 7 at attractive centres.", "barriers": "Missed. The cross-sections' own had a value for only 11, which missed by 0.02 eV on average, or as much as their size. Of the 16 classical barriers on the curves, 8 were under 0.1 eV, and the rest were 0.12 to 2.3 eV. So a high barrier or a small cross-section here doesn't show that the real capture is slow."}, "known_error": "A random sample, of 69 levels of 25 defects, was repeated in HSE06 in a cell about twice as large, at one k-point. In gaps over 2 eV the levels moved by 0.3% of the gap on average, the relaxation energies by 1.5% of their mean and the barriers by 5% of theirs. In narrower gaps those were 1.3%, 7% and 27%, the last mostly in a few cases. Cross-sections typically moved under twofold, but at worst by over 10⁵ (in Ge). By the later, fuller set of those repeats, about one in nine distances between the minima, and one in seven Huang–Rhys factors, moved by 10% or more. Searching 26 crossings in all coordinates changed their barriers by about 20% of their mean, and lowered 5 by over 0.1 eV. In a small cell, VASP's HSE06 repeated 172 sums of the two relaxation energies to 0.3% of their mean in the wider gaps, and to 0.5% in the narrower. In one more it ended in another electronic state, and was 55% higher. A barrier that rests on an extended curve is rough. Searching 61 defects again, with three times the random moves, found a lower state at 7 of their 183 stable charges (4%).", "definitions": "Q is the mass-weighted distance along the straight line from the higher charge's minimum (x = 0) to the lower's (x = 1). A charge's relaxation energy is its energy at the other's structure above its own minimum. Its phonon energy is from the cell's curvature along Q about that minimum, and its Huang–Rhys factor counts the phonons in its relaxation. A barrier on the curves is the least classical energy at which the two states meet, with the carrier at its band's edge. Tunnelling or a crossing off the line can make a real activation energy far lower, and a repulsive centre's field adds to it. Marcus's is (released − λ)²/4λ, for the mean relaxation energy λ, where the two are within twofold. A capture is inverted if it releases more than the final charge's relaxation energy. Light's energies are vertical ones, between the level and that band's edge. They're given where they lie in the gap and both charges keep the carrier on the defect, and don't show that it glows. A width is at half height, for a Gaussian. It takes one vibration along the line for all those in the cell, and so is narrower than they would give wherever soft and stiff ones both take part. A cross-section is for direct capture by many phonons alone, into one final structure, and is the coefficient over √(3kT/m), with the density-of-states mass. It leaves out capture through excited or hydrogen-like states, other vibrations, Auger capture and light, so a real one can be far larger. The carrier is taken to be in its band, though many oxides trap holes by themselves. A host's atom between the sites, with an empty site beside it, has sometimes just swung aside by about 1 Å, with its bonds whole. A small v is a vacancy.", "notes_with_values_in_HSE06_unless_they_name_another_method": ["In this host HSE06 traps a hole with no defect, about 0.24 eV from its band's edge. So a defect binds one only by as much as its level is deeper than that.", "Some of these results are doubtful; see the notes after them."], "band_gap_eV": {"HSE06": 4.21, "DD-r²SCAN": 5.54, "HISS": 5.39, "r²SCAN": 3.02}, "level_above_valence_band_eV": {"HSE06": 0.49, "DD-r²SCAN": 1.27, "HISS": 1.1, "r²SCAN": -0.32}, "distance_between_the_minima_u½Å": {"HSE06": 3.15, "DD-r²SCAN": 3.26, "HISS": 3.41, "r²SCAN": 2.56}, "longest_move_of_an_atom_Å": {"HSE06": 0.27, "DD-r²SCAN": 0.27, "HISS": 0.28, "r²SCAN": 0.22}, "part_of_each_relaxation_energy_from_ions_beyond_the_cell_eV": 0.3, "states": [{"charge": 2, "net_spin_μB": 2, "structure_in_HSE06": "One Be lies 0.42 Å from a 4-fold site of Ga, with 4 O at 1.55 to 1.64 Å. One Be lies 0.32 Å from a 4-fold site of Ga, with 4 O at 1.59 to 1.86 Å. Those two atoms are 3.04 Å apart. Of the host's other atoms, these have drawn together: O–O from 2.95 to 1.49 Å. Of the host's other atoms, these have drawn apart: Ga–O from 1.94 to 2.54 Å and Ga–O from 1.94 to 2.96 Å.", "relaxation_is_a_rough_one_from_an_extended_curve_in": "HSE06 and r²SCAN", "relaxation_energy_eV": {"HSE06": 1.26, "DD-r²SCAN": 1.52, "HISS": 1.65, "r²SCAN": 0.72}, "phonon_energy_meV": {"HSE06": 31, "DD-r²SCAN": 32, "HISS": 32, "r²SCAN": 25}, "Huang_Rhys_factor": {"HSE06": 35.0, "DD-r²SCAN": 42.0, "HISS": 46.0, "r²SCAN": 20.0}}, {"charge": 1, "net_spin_μB": 1, "structure_in_HSE06": "One Be lies 0.44 Å from a 4-fold site of Ga, with 4 O at 1.56 to 1.65 Å. One Be lies on a 4-fold site of Ga, with 4 O at 1.63 to 1.76 Å. Those two atoms are 3.23 Å apart. Of the host's other atoms, these have drawn together: O–O from 2.95 to 1.49 Å. Of the host's other atoms, these have drawn apart: Ga–O from 1.94 to 2.53 Å and Ga–O from 1.94 to 2.98 Å.", "relaxation_energy_eV": {"HSE06": 1.34, "DD-r²SCAN": 1.47, "HISS": 1.54, "r²SCAN": 0.91}, "phonon_energy_meV": {"HSE06": 36, "DD-r²SCAN": 36, "HISS": 36, "r²SCAN": 33}, "Huang_Rhys_factor": {"HSE06": 33.0, "DD-r²SCAN": 36.0, "HISS": 38.0, "r²SCAN": 22.0}}], "electron_capture": {"reaction": "Be_Ga–Be_Ga(+2) + e⁻ → Be_Ga–Be_Ga(+1)", "centre": "attractive", "energy_released_eV": {"HSE06": 3.72, "DD-r²SCAN": 4.27, "HISS": 4.29, "r²SCAN": 3.34}, "barrier_rests_on_an_extended_curve_in": "DD-r²SCAN, HISS and r²SCAN", "barrier_on_the_curves_eV": {"HSE06": "not found, as too few points count", "r²SCAN": "over 2.5"}, "Marcus's_barrier_eV": {"HSE06": 1.12, "DD-r²SCAN": 1.28, "HISS": 1.14, "r²SCAN": 1.97}, "emitted_light_eV": {"HSE06": 2.38, "DD-r²SCAN": 2.8, "HISS": 2.75, "r²SCAN": 2.44}, "its_width_at_0_K_eV": {"HSE06": 0.46, "r²SCAN": 0.46}, "doubts_on_the_cross_section": "An attractive centre often captures much faster through its hydrogen-like states.", "direct_multiphonon_cross_section_at_300_K_cm²": {"DD-r²SCAN": "under 1e-24", "HISS": "under 1e-24", "r²SCAN": "under 1e-24"}, "in_HSE06": {"coupling_eV_per_u½Å": 0.0064, "coupling_taken_at": "Be_Ga–Be_Ga(+2)", "Sommerfeld_factor_at_300_K": 15.0}}, "hole_capture": {"reaction": "Be_Ga–Be_Ga(+1) + h⁺ → Be_Ga–Be_Ga(+2)", "centre": "repulsive", "energy_released_eV": {"HSE06": 0.49, "DD-r²SCAN": 1.27, "HISS": 1.1, "r²SCAN": -0.32}, "barrier_rests_on_an_extended_curve_in": "DD-r²SCAN and r²SCAN", "barrier_on_the_curves_eV": {"DD-r²SCAN": 0.02, "HISS": 0.06}, "Marcus's_barrier_eV": {"HSE06": 0.13, "DD-r²SCAN": 0.01, "HISS": 0.04, "r²SCAN": 0.4}, "absorbed_light_that_frees_the_carrier_eV": {"HSE06": 1.83, "DD-r²SCAN": 2.74, "HISS": 2.64, "r²SCAN": 0.58}, "doubts_on_the_cross_section": "A point charge overstates the repulsion of so heavy or weakly screened a carrier.", "direct_multiphonon_cross_section_at_300_K_cm²": {"HSE06": 1.4e-22, "DD-r²SCAN": 2e-20, "HISS": 5.1e-21, "r²SCAN": "under 1e-24"}, "its_range_among_the_hybrids_in_decades": 2.2, "in_HSE06": {"coupling_eV_per_u½Å": 0.0079, "coupling_taken_at": "Be_Ga–Be_Ga(+2)", "Sommerfeld_factor_at_300_K": 1.4e-05, "coefficient_at_300_K_cm³_per_s": 8.4e-16, "cross_section_cm²": {"150 K": "under 1e-24", "450 K": 2.4e-21}, "its_activation_energy_near_300_K_eV": 0.2}}, "agreement_between_methods": {"the_level_lies": {"in the gap's lower half": "HSE06, DD-r²SCAN and HISS", "outside the gap": "r²SCAN"}, "the_lower_barrier_on_the_curves_is": {"the hole's": "DD-r²SCAN, HISS and r²SCAN"}, "the_electron's_capture_is": {"inverted": "HSE06, DD-r²SCAN, HISS and r²SCAN"}, "the_hole's_capture_is": {"not inverted": "HSE06, DD-r²SCAN, HISS and r²SCAN"}, "range_of_λ_among_the_hybrids_as_percent_of_its_mean": 20}, "atoms_in_HSE06": {"orbital_that_takes_the_carrier": "By Löwdin's projections at x = 0.5 and one k-point, which can make like atoms differ, it has 73% on O8 (mostly p), and 2% on the half of the atoms that is furthest from the defect.", "bonds_and_near_distances_that_change_most_Å_from_+2_to_+1": ["Ga1–O10 2.093 → 2.464", "Ga1–O8 2.128 → 1.891", "O8–Ga2 2.168 → 1.952", "O8–Be2 1.856 → 1.659", "Ga2–O11 2.000 → 2.157", "O4–Be2 1.628 → 1.725"], "columns": "atom | place at x = 0, in Å from the defect's middle | move to x = 1, in Å | moments at x = 0 and 1, in μB | Bader charges likewise", "nearest_atoms": ["Be1 | 0.76 0.10 1.31 | -0.03 0.01 -0.03 | 0.01 0.00 | 1.75 1.75", "Be2 | -0.76 -0.10 -1.31 | -0.04 -0.01 -0.23 | 0.02 0.01 | 1.76 1.76", "O1 | 1.99 0.01 0.37 | -0.01 0.00 -0.01 | 0.00 0.00 | -1.47 -1.47", "O2 | 0.14 -1.41 -1.21 | -0.01 -0.01 -0.03 | 0.02 0.00 | -1.45 -1.45", "O4 | -2.05 -0.07 -0.33 | -0.01 0.00 -0.04 | 0.00 0.00 | -1.45 -1.43", "O5 | 0.72 -0.52 2.83 | 0.00 0.00 -0.01 | 0.01 0.01 | -0.77 -0.76", "O6 | 0.02 -1.29 1.77 | -0.01 0.00 -0.01 | 0.00 0.00 | -0.82 -0.83", "O7 | 0.10 1.35 -1.13 | 0.00 0.01 -0.07 | 0.55 0.64 | -1.06 -0.98", "O8 | -1.09 -0.01 -3.14 | -0.04 0.05 -0.03 | 0.88 0.03 | -0.81 -1.44", "Ga1 | -0.84 -1.57 -4.57 | -0.04 0.15 0.21 | 0.01 0.00 | 2.04 2.02", "Ga2 | -0.86 1.57 -4.60 | -0.03 -0.09 0.15 | 0.01 0.00 | 2.05 2.04", "O9 | 1.00 1.48 -4.17 | 0.03 0.03 -0.04 | 0.03 0.01 | -1.33 -1.34", "O10 | -0.76 -3.08 -6.02 | -0.02 -0.10 -0.05 | 0.00 0.00 | -1.34 -1.34", "O11 | -0.71 3.02 -5.97 | 0.00 0.01 0.02 | 0.00 0.00 | -1.35 -1.34"]}, "curves_in_HSE06": {"columns": "x | Q in u½Å | the cell's energy in eV above its own minimum, of Be_Ga–Be_Ga(+2) | of Be_Ga–Be_Ga(+1). Brackets mark a point that the curve leaves out, as one charge's electrons are changing their state there or before it, and a dash one that wasn't obtained.", "points": ["-1.29 | -4.05 | 2.673 | –", "-1.01 | -3.17 | 1.453 | –", "-0.70 | -2.20 | 0.634 | (2.232)", "-0.36 | -1.13 | 0.155 | 1.561", "0.00 | 0.00 | 0.000 | 1.047", "0.25 | 0.79 | 0.069 | 0.669", "0.50 | 1.57 | 0.266 | 0.326", "0.75 | 2.36 | 0.564 | 0.088", "1.00 | 3.15 | (0.782) | 0.000", "1.32 | 4.16 | (0.956) | 0.171", "1.59 | 5.01 | (1.395) | 0.628", "1.86 | 5.85 | – | 1.430", "2.12 | 6.68 | – | 2.634"]}, "host_crystal": {"primitive_cell_Å": ["0.0000 3.0398 0.0000", "-1.3888 0.0000 5.6410", "6.1283 -1.5199 0.0022"], "supercell_matrix": [[-2, -2, -1], [-4, 1, 0], [1, -1, -2]], "nearest_image_Å": 12.6, "means_over_directions_in_r²SCAN": {"optical_permittivity": 3.78, "static_permittivity": 11.0, "mean_longitudinal_optical_phonon_meV": 80}, "masses_of_one_band_and_valley_in_HSE06": {"electron": {"density_of_states": 0.27, "harmonic_mean": 0.27}, "hole": {"density_of_states": 3.7, "harmonic_mean": 3.6}}}, "notes_on_the_results": {"notes_with_values_in_HSE06_unless_they_name_another_method": ["The search for starts, in HSE06 or r²SCAN, met a state a little under its own lowest Be_Ga–Be_Ga(+2), at this charge or another, in which the host had rearranged further or another defect had formed. That state wasn't taken as a start.", "In r²SCAN the search's lowest Be_Ga–Be_Ga(+2) had a net spin of 4 μB, but that method's values here are at HSE06's spin.", "In r²SCAN the search's lowest Be_Ga–Be_Ga(+1) had a net spin of 3 μB, but that method's values here are at HSE06's spin.", "In HSE06 the carrier moves to other atoms on the way to the conduction band, and the curves follow it. Its first orbital might give a lower barrier.", "In DD-r²SCAN and HISS the carrier changes its orbital on the defect between the minima. The curves keep to one orbital, so barriers beyond that change are less sure.", "In r²SCAN the level lies outside the gap, so one of the two charges would give up its carrier to a band."]}, "run_times": ["HSE06 relaxation and search for lower electronic states in our DFT code, 3 runs (170 atoms): 35 to 67 s each on one H100.", "HSE06 in our DFT code: both charges' relaxations, the points of both curves, and the searches for lower electronic states (170 atoms): 293 s on one H100.", "HSE06 relaxation of the perfect supercell, and band edges in the primitive cell, in our DFT code (170 atoms): 19 s on one H200.", "HSE06 electron–phonon couplings with the band edges in our DFT code (170 atoms): 123 s on one H100.", "DD-r²SCAN in our DFT code: both charges' relaxations, the points of both curves, and the searches for lower electronic states (170 atoms): 430 s on one H100.", "DD-r²SCAN relaxation of the perfect supercell, and band edges in the primitive cell, in our DFT code (170 atoms): 17 s on one H200.", "HISS in our DFT code: both charges' relaxations, the points of both curves, and the searches for lower electronic states (170 atoms): 409 s on one H100.", "HISS relaxation of the perfect supercell, and band edges in the primitive cell, in our DFT code (170 atoms): 51 s on one H200.", "r²SCAN in our DFT code: both charges' relaxations, the points of both curves, and the searches for lower electronic states (170 atoms): 1,457 s on 32 vCPUs (AMD EPYC 9755).", "r²SCAN relaxation of the perfect supercell, and band edges in the primitive cell, in our DFT code (170 atoms): 20 s on 32 vCPUs (AMD EPYC)."]}